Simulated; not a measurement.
{"formula": "Sr3InO", "space_group": "C2/m", "property": "relaxed structure and formation energy", "method": {"name": "r²SCAN+rVV10", "program": "dft"}, "notes": ["The hull is built from a list of measured and predicted phases of these elements, in the same method. Most of those were relaxed by a learned potential and then loosely by DFT, which in a few left the potential's cell as it was.", "The states at the Fermi level are averaged over about 0.1 eV.", "A label such as Sr1 counts that element's sites, in the structure's order.", "The formation energy is relative to fcc Sr (ferromagnetic in r²SCAN+rVV10, unlike the real metal; the moments lower that metal by about 8 meV per Sr atom), fcc In and O₂ molecules."], "values": {"formation_energy_eV_per_atom": -1.343, "energy_above_hull_meV_per_atom": 151, "cohesive_energy_eV_per_atom": 3.61, "band_gap_eV": 0.0, "states_at_fermi_level_per_eV_per_atom": 0.44, "unenhanced_sommerfeld_coefficient_mJ_per_K2_per_mol_of_atoms": 1.03, "density_g_per_cm3": 3.85, "volume_Å3_per_atom": 33.94, "magnetic_order": "none", "dimensions_of_bonding": 3, "is_polar": false, "nearest_neighbours_Å": {"Sr–O": 2.37, "Sr–In": 3.45}, "neighbours": {"Sr1": "2 O at 2.37 and 2.38 Å (85° apart), 2 In at 3.46 Å and 8 Sr (1 at 3.50 and 7 at 3.96 to 4.11 Å)", "Sr2": "4 In (2 at 3.45 and 2 at 3.46 Å) and 7 Sr at 3.81 to 4.39 Å", "Sr3": "2 O at 2.41 Å (110° apart), 2 In at 3.65 Å and 7 Sr (2 at 3.96, 4 at 3.98 and 1 at 4.15 Å)", "In": "8 Sr (2 at 3.45, 4 at 3.46 and 2 at 3.65 Å)", "O": "4 Sr (1 at 2.37, 1 at 2.38 and 2 at 2.41 Å) [OSr₄ tetrahedron, angles 95 to 113°]"}, "shortest_distances_of_other_pairs_Å": {"In–In": 3.96}, "lowest_mixture_of_other_formulas": [{"formula": "Sr7In3O2", "space_group": "Cmmm", "share_of_atoms": 0.497, "formation_energy_eV_per_atom": -1.337, "structure_is_from": "Alexandria"}, {"formula": "Sr28In11", "space_group": "Imm2", "share_of_atoms": 0.269, "formation_energy_eV_per_atom": -0.388, "structure_is_from": "the Materials Project"}, {"formula": "SrO", "space_group": "Fm-3m", "share_of_atoms": 0.234, "formation_energy_eV_per_atom": -3.043, "structure_is_from": "the Materials Project"}], "energy_above_that_mixture_meV_per_atom": 139}, "structure": {"cell": {"a": 15.119, "b": 3.956, "c": 12.287, "beta": 112.55}, "sites": [["Sr", "4i", 0.0481, 0, 0.3909], ["Sr", "4i", 0.1123, 0, 0.965], ["Sr", "4i", 0.3028, 0, 0.314], ["In", "4i", 0.4153, 0, 0.8193], ["O", "4i", 0.1059, 0, 0.6007]], "relaxed_in": "r²SCAN+rVV10", "before_relaxation": {"source": "a calculated one from the Alexandria database", "space_group": "C2/m", "cell": {"a": 15.249, "b": 3.996, "c": 12.432, "beta": 112.4}, "sites": [["Sr", "4i", 0.0473, 0, 0.3907], ["Sr", "4i", 0.1136, 0, 0.9646], ["Sr", "4i", 0.3035, 0, 0.3146], ["In", "4i", 0.4155, 0, 0.8211], ["O", "4i", 0.1065, 0, 0.5997]]}}, "notes_on_the_results": {"notes": ["DFT reaches this structure both by itself and after a learned potential has taken the relaxation's first steps. No distortion of lower symmetry was looked for, except any that an order of spins or orbitals brings, so the crystal may be unstable against one.", "The crystal lies 151 meV per atom above another structure of this formula, one from OQMD in space group Pm-3m. That structure has a formation energy of −1.494 eV per atom and 27.8 Å³ per atom, and is listed with 5 atoms in its primitive cell. On its own mesh of k-points, that structure's gap is zero in r²SCAN+rVV10 (a full calculation may find another magnetic order, and a gap that differs by about 1 eV).", "No moments survive from a start with parallel spins."], "on_the_method": {"known_error": "On compounds with a large volume per atom in our tests, it missed measured formation enthalpies by 0.06 eV per atom and volumes by 1.7% on average. Its competing phases and elements may have used any of our builds. Put on one zero, their energies agreed within 0.13 meV per atom in nine of ten, but about one magnetic run in fifty ended in another state."}}, "run_times": {"relaxation_and_ground_state": ["The learned potential PET-MAD, first guess at the structure, which DFT may not use (10 atoms): 14 s on 4 vCPUs (Intel Xeon).", "r²SCAN+rVV10 single point, 2 runs (10 atoms, 36 k-points, spin-polarised): 20 to 30 s each on 4 vCPUs (AMD EPYC).", "r²SCAN+rVV10 single point, 3 runs (10 atoms): from 5 s (120 k-points, light settings) to 12 s (300 k-points) on 16 vCPUs (AMD EPYC), summing to 28 s.", "r²SCAN+rVV10 relaxation, 2 runs (10 atoms): 10 s (135 k-points, 5 steps) and 12 s (54 k-points, 4 steps) on 16 vCPUs (AMD EPYC).", "r²SCAN+rVV10 single point with band energies (10 atoms, 144 k-points, bands at 232 k-points): 12 s on 16 vCPUs (AMD EPYC).", "Together these used 21 vCPU-minutes."]}}